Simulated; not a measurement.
{"formula": "ScAu6In", "space_group": "C2/m", "property": "plasma frequency and Fermi velocity", "method": {"name": "r²SCAN", "program": "The DFT code and BoltzTraP2 26.3.1", "known_error": "In our tests on 28 metals, its plasma frequencies missed the measured ones by 13% in the median and were mostly too high, most of all in the magnets Fe and FeSn, at 1.7 and 2.6 times the measured."}, "notes": ["BoltzTraP2 interpolated the bands from 3120 irreducible k-points. The sums over the Fermi surface are at 300 K, without spin–orbit coupling. The plasma frequency is Drude's, unscreened. All electrons are taken to have one mean free path λ, which isn't calculated. Correlations that make electrons heavier are left out."], "values": {"plasma_frequency_eV": 4.8, "rms_fermi_velocity_1e5_m_per_s": 7.08, "resistivity_times_mean_free_path_1e-16_ohm_m2": 16.1, "lowest_plasma_frequency_eV": 4.14, "highest_plasma_frequency_eV": 5.13, "resistivity_times_mean_free_path_along_best_axis_1e-16_ohm_m2": 14.2, "resistivity_times_mean_free_path_along_worst_axis_1e-16_ohm_m2": 21.1}, "structure": {"cell": {"a": 9.339, "b": 4.173, "c": 8.264, "beta": 115.55}, "sites": [["Sc", "2a", 0, 0, 0], ["Au", "4i", 0.242, 0, 0.3677], ["Au", "4i", 0.2576, 0, 0.8816], ["Au", "4i", 0.4975, 0, 0.2482], ["In", "2c", 0, 0, 0.5]], "relaxed_in": "r²SCAN", "starting_structure": "a calculated one from the Alexandria database"}, "ground_state": {"method": "r²SCAN", "program": "dft", "energy_above_hull_meV_per_atom": 29, "magnetic_order": "none"}, "notes_on_the_results": {"notes": ["The plasma frequency is 5.13 eV along b, 5.07 at 10° from [10−1] and 4.14 at 17° from [101], with a root mean square of 4.80. On their own k-mesh, these sums have 0.32 states per eV and atom at the Fermi level.", "The resistivity times λ is 14.2 × 10⁻¹⁶ Ω m² along b, 14.6 at 17° from a and 21.1 at 17° from the normal to the ab plane, with a harmonic mean of 16.1."]}, "run_times": {"this_property": ["r²SCAN single point with band energies, 9 runs (8 atoms, 375 k-points): from 12 s (bands at 148 k-points) to 23 s (bands at 1,040 k-points) on 16 vCPUs (AMD EPYC), summing to 2.8 min.", "BoltzTraP2, band interpolation and Boltzmann transport, 4 runs (8 atoms, 5 bands): from 9 s (404 irreducible k-points) to 56 s (3,120 irreducible k-points) on 4 vCPUs (AMD EPYC), summing to 88 s.", "Together these used 50 vCPU-minutes."]}}